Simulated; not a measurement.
{"formula": "Ti6CTe", "space_group": "R-3m", "property": "plasma frequency and Fermi velocity", "method": {"name": "r²SCAN", "program": "The DFT code and BoltzTraP2 26.3.1", "known_error": "In our tests on 28 metals, its plasma frequencies missed the measured ones by 13% in the median and were mostly too high, most of all in the magnets Fe and FeSn, at 1.7 and 2.6 times the measured."}, "notes": ["BoltzTraP2 interpolated the bands from 175 irreducible k-points. The sums over the Fermi surface are at 300 K, without spin–orbit coupling. The plasma frequency is Drude's, unscreened. All electrons are taken to have one mean free path λ, which isn't calculated. Correlations that make electrons heavier are left out."], "structure": {"cell": {"a": 8.041, "c": 7.017}, "sites": [["Ti", "18h", 0.1279, 0.8721, 0.1493], ["C", "3a", 0, 0, 0], ["Te", "3b", 0, 0, 0.5]], "relaxed_in": "r²SCAN", "starting_structure": "a calculated one from the Alexandria database"}, "values": {"plasma_frequency_eV": 2.56, "rms_fermi_velocity_1e5_m_per_s": 2.54, "resistivity_times_mean_free_path_1e-16_ohm_m2": 20.4, "lowest_plasma_frequency_eV": 2.41, "highest_plasma_frequency_eV": 2.85, "resistivity_times_mean_free_path_along_best_axis_1e-16_ohm_m2": 15.7, "resistivity_times_mean_free_path_along_worst_axis_1e-16_ohm_m2": 24.0}, "ground_state": {"method": "r²SCAN", "program": "dft", "energy_above_hull_meV_per_atom": 90, "magnetic_order": "none"}, "notes_on_the_results": {"notes": ["The plasma frequency is 2.41 eV in the ab plane and 2.85 along c, with a root mean square of 2.56. On their own k-mesh, these sums have 0.64 states per eV and atom at the Fermi level.", "The resistivity times λ is 24.0 × 10⁻¹⁶ Ω m² in the ab plane and 15.7 along c, with a harmonic mean of 20.4."]}, "run_times": {"this_property": ["r²SCAN single point with band energies, 2 runs (8 atoms, 325 k-points): 15 s (bands at 85 k-points) and 17 s (bands at 175 k-points) on 4 vCPUs (AMD EPYC).", "r²SCAN single point with band energies (8 atoms, 325 k-points, bands at 320 k-points): 13 s on 16 vCPUs (AMD EPYC).", "BoltzTraP2, band interpolation and Boltzmann transport, 2 runs (8 atoms, 5 bands): 4 s (175 irreducible k-points) and 5 s (85 irreducible k-points) on 4 vCPUs (AMD EPYC).", "Together these used 6.2 vCPU-minutes."]}}